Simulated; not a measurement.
{"material": "anatase TiO₂ with 2 Al for Ti and 2 interstitial Li in 8 formula units, in the lowest arrangement found, stress-free", "wanted": "its permittivity, soft modes and gap, as a capacitor's dielectric", "series": ["anatase TiO₂ with 2 Al for Ti in 8 formula units, made neutral, in the lowest arrangement found, stress-free: what makes it neutral changes", "anatase TiO₂ with n times 1 Al for Ti and 1 interstitial Li, in the lowest arrangement found, stress-free: the share changes", "anatase TiO₂ with 2 M for Ti and 2 interstitial Li in 8 formula units, in the lowest arrangement found, stress-free: M changes"], "method": "Plane-wave PAW DFT in VASP 6.6.1 (a patched build, r10), at 0 K and without spin, in a neutral periodic cell, Ti₆Al₂Li₂O₁₆. It has a cutoff of 600 eV, mostly the GW potentials, a correction for Pulay stress, and 8 k-points, moved a quarter of a step off Γ. The learned potential PET-MAD relaxed all 27 distinct arrangements of the added and missing atoms. It then searched for distortions from 201 shaken starts, and PBEsol relaxed its lowest 7 minima and went on from the lowest. The arrangements had two searches, of which the second and longer favoured symmetric ones, and replaced the first only if PBEsol put it 3 meV per formula unit lower. As the cell repeats, its added Al and Li atoms form endless sheets of sites under 4 Å apart. Each functional relaxed the atoms and the lattice itself, and went on downhill wherever a vibration at Γ was unstable, alone or with a strain, whose stiffness was taken from the learned potential. So only distortions with this cell's period were tried. Force constants are by central differences: along all 75 directions in PBEsol, and along the soft and polar ones (15 in r²SCAN+rVV10 and 15 in the LDA) in the others, with PBEsol's between the rest. Optical permittivities and Born charges are by perturbation theory, which VASP doesn't have for meta-GGAs. So each permittivity that is labelled r²SCAN+rVV10 has that functional's structure and forces, but PBEsol's optical part and Born charges on that structure. For fields of 1 MV/cm, the atoms are relaxed at fixed strain under the field's forces on their zero-field Born charges, with the symmetry that the field leaves. Gaps are on a finer mesh through Γ. A hybrid's is for the r²SCAN+rVV10 structure, as PBEsol's gap there plus the hybrid's change from it on a coarse mesh. The dielectric-dependent hybrid is PBE0 with its share of exact exchange set to 1 over PBEsol's mean optical permittivity there.", "definitions": "Permittivities are relative and at fixed strain, for one domain with classical ions at 0 K, and have no part from moving walls, hopping defects or carriers. a, b and c are the conventional axes of the ideal anatase structure, as this cell deforms them. Where it shears them, values along a, b and c are along the three perpendicular directions that lie nearest to them. A mean is a third of the trace. A numerical range is for every force constant being 0.1 eV/Å² stiffer or softer, and a permittivity is given as over a value where a direction that carries a dipole is too flat to resolve. The permittivity between two fields is the change in electric displacement over the change in field, each applied to the relaxed cell. An axis's soft mode is the lowest transverse vibration that gives at least a tenth of the ions' permittivity along it, or else the one that gives most. Where several give about a tenth, a slight change in the forces can change which that is. A negative frequency is an imaginary one. A polar distortion is one that allows a polarisation which the ions on their ideal sites wouldn't, and may be only a dopant's off-centring. Shifts are from the nearest ideal sites, less the anions' mean shift. Their polarisation has no part from the electrons, and includes that of the atoms that move around a dopant or vacancy, which isn't ferroelectricity. Space groups hold within 0.012 Å, and coordinations are Hoppe's effective ones. A cell's framework is the bonds of the cations on Ti's sites, up to 1.3 times each one's mean length. The cell counts as its phase while it keeps most of the ideal framework's bonds, gains few others, and keeps roughly its shape, so it may be tilted, distorted, or rebuilt around a dopant.", "known_errors": ["Against measurements, where the first method is judged by marks that were set beforehand. In these checks alone, a cell with any polar distortion counts as having a 1/ε of 0, since none of the measured crystals is ferroelectric.", "1/ε of rutile, anatase, SnO₂ and GeO₂ at room temperature, in r²SCAN+rVV10, PBEsol and the LDA: 7 values are off by a mean 27%, 31% and 21%, or with signs −23%, −31% and −19% (mark 20%). That misses.", "1/ε of rutile, titanates and BaZrO₃ under 50 K, in r²SCAN+rVV10, PBEsol and the LDA: 6 values are off by a mean 32%, 49% and 31%, or with signs −27%, −49% and −2.7% (mark 20%). That misses.", "1/ε between undoped oxides or their axes, in r²SCAN+rVV10, PBEsol and the LDA: 20 changes are off by 23%, 24% and 26% of their mean size (mark 50%); the sign is right in 20, 20 and 20 of 20 (mark 80%). That passes. Scored again afterwards, with each polar cell's own permittivity: 20 changes are off by 24%, 26% and 26% of their mean size; the sign is right in 20, 19 and 20 of 20.", "1/ε with doping or alloying, in rutile, perovskites and MgO, where Al in rutile has only a sign, in r²SCAN+rVV10, PBEsol and the LDA: 7 changes are off by 132%, 122% and 136% of their mean size (mark 50%); the sign is right in 8, 5 and 7 of 10 (mark 80%). That misses. Scored again afterwards, with each polar cell's own permittivity: 7 changes are off by 62%, 72% and 63% of their mean size; the sign is right in 8, 6 and 7 of 10.", "SrTiO₃'s permittivity between ±1 MV/cm at room temperature, from a fit that is probably extrapolated, and which of two directions in rutile a field lowers more, in r²SCAN+rVV10, PBEsol and the LDA: 1 value is off by 39%, 54% and 17%, or with signs 39%, 54% and 17% (mark 30%); the sign is right in 1, 1 and 1 of 1 (mark 100%). That misses.", "Undoped oxides' soft modes at room temperature, in r²SCAN+rVV10, PBEsol and the LDA: 11 values are off by a mean 17%, 27% and 15%, or with signs −14%, −27% and −9% (mark 15%). That misses.", "Undoped oxides' lattice constants at room temperature, in r²SCAN+rVV10, PBEsol and the LDA: 12 values are off by a mean 0.2%, 0.3% and 1.2%, or with signs −0.2%, −0.3% and −1.2% (mark 0.5%). That passes.", "Undoped oxides' optical permittivity, which for the first method is PBEsol's on its structure, in r²SCAN+rVV10, PBEsol and the LDA: 7 values are off by a mean 15%, 16% and 15%, or with signs 15%, 16% and 15% (mark 10%). That misses.", "Undoped oxides' gaps, mostly optical ones, in HSE06, the dielectric-dependent hybrid, r²SCAN+rVV10, PBEsol and the LDA: 18 values are off by a mean 8%, 6%, 29%, 42% and 40%, or with signs −2.6%, 3.0%, −29%, −42% and −40% (mark 10%); 11 changes are off by 38%, 20%, 38%, 48% and 43% of their mean size (mark 50%); the sign is right in 10, 11, 10, 9 and 10 of 11 (mark 80%). That passes.", "A ferroelectric cell's permittivity is that of one frozen domain. So a dopant or strain that makes it more polar can lower it here, and yet raise it at room temperature, by bringing the Curie point nearer. No such permittivity has a check against measurements.", "A finer k-mesh moved a soft mode's force constant by up to 0.1 eV/Å² in rutile, anatase and SrTiO₃, which is about 3% of a permittivity of 100, and 30% of one of 1,000. Equivalent axes can differ by as much. Four cases were repeated whole on finer meshes, which moved their gaps by under 1%.", "In the first 63 repeats in Quantum ESPRESSO, with other potentials, PBEsol's 1/ε differed by a median 3%. Soft crystals differed more: KTaO₃'s permittivity was about 330 here and 2,500 there, and BaO's 109 and 75.", "A doped cell is one arrangement, and not an average over them. So the arrangement, and the cell's shape, can decide the sign of a change, and of a trend with the share.", "The learned potential slightly favours polar forms. Of the first 135 cells that were searched again from another seed, two ended lower, by 1 and 4 meV per formula unit. "], "static_permittivity_along_a_b_c": {"r²SCAN+rVV10": [84.5, 84.5, 25.0], "PBEsol": [133, 133, 25.4], "LDA": [63.5, 63.5, 24.0]}, "mean_static_permittivity": {"r²SCAN+rVV10": 64.7, "PBEsol": 97.1, "LDA": 50.4}, "optical_permittivity_along_a_b_c": {"PBEsol on the r²SCAN+rVV10 structure": [6.1, 6.1, 5.23], "PBEsol": [6.08, 6.08, 5.22], "LDA": [6.1, 6.1, 5.21]}, "along b (the most polarisable axis in PBEsol)": {"static_permittivity's_numerical_range": {"r²SCAN+rVV10": [79.6, 90.7], "PBEsol": [117, 157], "LDA": [61.5, 65.8]}, "permittivity_between_fields_of_±1_MV_per_cm": {"r²SCAN+rVV10": 69.3, "PBEsol": 79.2, "LDA": 59.3}, "polarisation_gained_in_each_field_uC_per_cm2": {"r²SCAN+rVV10": [6.05, 6.05], "PBEsol": [6.92, 6.92], "LDA": [5.16, 5.16]}, "energy_stored_in_each_field_J_per_cm3": {"r²SCAN+rVV10": [2.75, 2.75], "PBEsol": [2.88, 2.88], "LDA": [2.49, 2.49]}}, "soft_mode_along_a_b_c_per_cm": {"r²SCAN+rVV10": [66, 66, 165], "PBEsol": [52, 52, 164], "LDA": [81, 81, 166]}, "its_share_of_the_ions'_permittivity": {"r²SCAN+rVV10": [0.39, 0.39, 0.46], "PBEsol": [0.59, 0.59, 0.43], "LDA": [0.22, 0.22, 0.42]}, "the_cell's_lowest_and_highest_optical_vibration_per_cm": {"PBEsol": [52, 806]}, "gap_eV": {"r²SCAN+rVV10": 2.32, "PBEsol": 1.94, "LDA": 1.91, "HSE06": 3.47, "dielectric-dependent hybrid": 3.49}, "dielectric-dependent_hybrid's_share_of_exact_exchange": 0.172, "space_group": {"r²SCAN+rVV10": "P-4m2", "PBEsol": "P-4m2", "LDA": "P-4m2"}, "a_b_c_A": {"r²SCAN+rVV10": [3.783, 3.783, 9.324], "PBEsol": [3.782, 3.782, 9.366], "LDA": [3.752, 3.752, 9.279]}, "angles_deg": {"r²SCAN+rVV10": [90.0, 90.0, 90.0], "PBEsol": [90.0, 90.0, 90.0], "LDA": [90.0, 90.0, 90.0]}, "volume_per_formula_unit_A3": {"r²SCAN+rVV10": 33.36, "PBEsol": 33.5, "LDA": 32.66}, "mean_polar_shift_of_Ti_along_a_b_c_A": {"r²SCAN+rVV10": [0.0, 0.0, 0.0], "PBEsol": [0.0, 0.0, 0.0], "LDA": [0.0, 0.0, 0.0]}, "what_explains_them_in_r²SCAN+rVV10": {"by_element": {"Ti": {"mean_bond_A": 1.948, "shortest_bond_A": 1.926, "coordination": 6.0, "largest_shift_A": 0.02, "mean_PBEsol_born_charge_along_a_b_c_e": [6.64, 6.64, 4.95]}, "Al": {"mean_bond_A": 1.905, "shortest_bond_A": 1.887, "coordination": 6.0, "largest_shift_A": 0.0, "mean_PBEsol_born_charge_along_a_b_c_e": [2.8, 2.8, 3.76]}, "O": {"largest_shift_A": 0.09, "mean_PBEsol_born_charge_along_a_b_c_e": [-2.97, -2.97, -2.48]}, "Li": {"mean_bond_A": 1.915, "shortest_bond_A": 1.915, "coordination": 4.0, "largest_shift_A": 0.0, "mean_PBEsol_born_charge_along_a_b_c_e": [1.06, 1.06, 1.24]}}, "framework's_bonds": {"ideal": 48, "lost": 0, "new": 0}, "valence_edge": {"over_the_mean_potential_at_the_oxygen_cores_eV": 122.35, "elements'_shares": {"O": 0.98}}, "conduction_edge": {"over_the_mean_potential_at_the_oxygen_cores_eV": 124.68, "elements'_shares": {"Ti": 0.98}}}, "changes": {"from": "anatase TiO₂, stress-free", "1000 over the mean static permittivity": {"r²SCAN+rVV10": -5.5, "PBEsol": -9.0, "LDA": -2.5, "methods_agree_on_the_sign": "yes"}, "the permittivity between fields of ±1 MV/cm along the most polarisable axis": {"r²SCAN+rVV10": 12.0, "PBEsol": 16.6, "LDA": 6.2, "methods_agree_on_the_sign": "yes"}, "the gap, in eV": {"r²SCAN+rVV10": -0.23, "PBEsol": -0.2, "LDA": -0.2, "HSE06": -0.22, "dielectric-dependent hybrid": -0.01, "methods_agree_on_the_sign": "too close to tell"}}, "r²SCAN+rVV10_structure": {"cell_A": [[3.783, 3.783, 0.0], [3.783, -3.783, 0.0], [0.0, 0.0, -9.324]], "fractional_positions": {"Ti": "0.0000 0.5000 0.5022; 0.5000 0.0000 0.5022; 0.2500 0.2500 0.2500; 0.0000 0.0000 0.9978; 0.7500 0.7500 0.2500; 0.5000 0.5000 0.9978", "Al": "0.2500 0.7500 0.7500; 0.7500 0.2500 0.7500", "O": "0.0000 0.5000 0.2906; 0.0000 0.5000 0.7181; 0.0000 0.0000 0.7819; 0.5000 0.0000 0.2906; 0.2500 0.2500 0.0369; 0.2500 0.2500 0.4631; 0.5000 0.0000 0.7181; 0.0000 0.0000 0.2094; 0.2500 0.7500 0.5476; 0.2500 0.7500 0.9524; 0.5000 0.5000 0.7819; 0.7500 0.2500 0.5476; 0.7500 0.7500 0.0369; 0.7500 0.7500 0.4631; 0.7500 0.2500 0.9524; 0.5000 0.5000 0.2094", "Li": "0.2500 0.2500 0.7500; 0.7500 0.7500 0.7500"}}, "run_times": ["a search with the learned potential PET-MAD (26 atoms): 196 s on 16 vCPUs (AMD EPYC).", "a search with the learned potential PET-MAD (26 atoms): 175 s on 32 vCPUs (AMD EPYC).", "PBEsol relaxation in VASP, 8 runs (26 atoms): 124 to 432 s each on 16 vCPUs (AMD EPYC).", "PBEsol forces on displaced atoms in VASP (26 atoms): 572 s on 16 vCPUs (AMD EPYC).", "r²SCAN+rVV10 relaxation in VASP (26 atoms): 625 s on 16 vCPUs (AMD EPYC).", "PBEsol permittivity and Born charges by perturbation theory in VASP, 2 runs (26 atoms): 513 to 563 s each on 16 vCPUs (AMD EPYC, Intel Xeon).", "r²SCAN+rVV10 forces on displaced atoms in VASP, 2 runs (26 atoms): 460 to 588 s each on 16 vCPUs (AMD EPYC).", "r²SCAN+rVV10 relaxation under constant forces in VASP (26 atoms): 1,216 s on 16 vCPUs (AMD EPYC).", "r²SCAN+rVV10 levels on a fine mesh in VASP (26 atoms): 399 s on 16 vCPUs (Intel Xeon).", "PBEsol relaxation under constant forces in VASP (26 atoms): 242 s on 16 vCPUs (AMD EPYC).", "PBEsol levels on a fine mesh in VASP, 2 runs (26 atoms): 337 to 347 s each on 16 vCPUs (AMD EPYC).", "LDA relaxation in VASP (26 atoms): 103 s on 16 vCPUs (Intel Xeon).", "LDA forces on displaced atoms in VASP (26 atoms): 268 s on 16 vCPUs (AMD EPYC).", "LDA permittivity and Born charges by perturbation theory in VASP (26 atoms): 529 s on 16 vCPUs (AMD EPYC).", "LDA relaxation under constant forces in VASP (26 atoms): 79 s on 16 vCPUs (Intel Xeon).", "LDA levels on a fine mesh in VASP (26 atoms): 176 s on 16 vCPUs (Intel Xeon).", "HSE06 single point in VASP (26 atoms): 714 s on 32 vCPUs (AMD EPYC).", "dielectric-dependent hybrid single point in VASP (26 atoms): 548 s on 32 vCPUs (AMD EPYC)."]}